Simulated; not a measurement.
{"formula": "MnTi5Se10", "space_group": "P-1", "property": "relaxed structure and formation energy", "method": {"name": "r²SCAN", "program": "dft", "known_error": "On magnetic metals in our tests, it missed measured formation enthalpies by 0.08 eV per atom and volumes by 2% on average. Its competing phases and elements may have used any of our builds. Put on one zero, their energies agreed within 0.13 meV per atom in nine of ten, but about one magnetic run in fifty ended in another state."}, "notes": ["A learned potential took the relaxation's first steps, and DFT finished it. No distortion of lower symmetry was looked for, except any that an order of spins or orbitals brings, so the crystal may be unstable against one.", "The hull is built from a list of measured and predicted phases of these elements, in the same method. Most of those were relaxed by a learned potential and then loosely by DFT, which in a few left the potential's cell as it was.", "In our tests the cohesive energies of 22 transition metals missed by 0.4 eV per atom on average, and a compound carries its elements' errors in proportion.", "The states at the Fermi level are averaged over about 0.1 eV.", "A label such as Ti1 counts that element's sites, in the structure's order.", "Our list of phases has no other structure of this formula, so none was compared.", "Without a U, r²SCAN can turn an insulating sulfide or selenide with moments into a metal, as r²SCAN did GaV₄S₈ in our tests, though most such metals had no gap in HSE06 either.", "r²SCAN can give a metal moments that are too large, or that the real one lacks, and can choose the wrong order."], "values": {"formation_energy_eV_per_atom": -1.283, "energy_above_hull_meV_per_atom": 3, "cohesive_energy_eV_per_atom": 4.53, "band_gap_eV": 0.0, "states_at_fermi_level_per_eV_per_atom": 0.36, "unenhanced_sommerfeld_coefficient_mJ_per_K2_per_mol_of_atoms": 0.85, "density_g_per_cm3": 5.16, "volume_Å3_per_atom": 21.78, "magnetic_order": "antiferromagnetic", "kind_of_order_is_decided_in_this_method": true, "net_moment_μB_per_formula_unit": 0.0, "dimensions_of_bonding": 3, "is_polar": false, "nearest_neighbours_Å": {"Ti–Se": 2.51, "Mn–Se": 2.63}, "neighbours": {"Mn": "6 Se (2 at 2.63 and 4 at 2.64 Å) and 2 Ti at 3.15 Å [MnSe₆ octahedron, angles 86 to 94°]", "Ti1 and Ti3": "6 Se at 2.51 to 2.62 Å [TiSe₆ octahedron, angles 86 to 94°]", "Ti2": "6 Se at 2.52 to 2.64 Å and 1 Mn at 3.15 Å [TiSe₆ octahedron]", "Se1, Se3 and Se4": "3 Ti at 2.55 to 2.64 Å and 1 Mn at 2.63 to 2.64 Å", "Se2 and Se5": "3 Ti at 2.51 to 2.57 Å"}, "shortest_distances_of_other_pairs_Å": {"Ti–Ti": 3.46}, "lowest_mixture_of_other_formulas": [{"formula": "MnTi4Se8", "space_group": "C2/m", "share_of_atoms": 0.812, "formation_energy_eV_per_atom": -1.283, "structure_is_by_analogy": true}, {"formula": "TiSe2", "space_group": "P-3m1", "share_of_atoms": 0.188, "formation_energy_eV_per_atom": -1.297, "structure_is_from": "the Materials Project"}], "energy_above_that_mixture_meV_per_atom": 3}, "structure": {"cell": {"a": 6.216, "b": 7.227, "c": 8.784, "alpha": 108.16, "beta": 110.38, "gamma": 90.35}, "sites": [["Mn", "1a", 0, 0, 0], ["Ti", "1e", 0.5, 0.5, 0], ["Ti", "2i", 0.091, 0.6989, 0.2025], ["Ti", "2i", 0.3122, 0.1019, 0.5994], ["Se", "2i", 0.0167, 0.9512, 0.6938], ["Se", "2i", 0.1906, 0.4438, 0.7026], ["Se", "2i", 0.2173, 0.3555, 0.1025], ["Se", "2i", 0.3855, 0.8449, 0.1013], ["Se", "2i", 0.412, 0.7539, 0.4977]], "relaxed_in": "r²SCAN", "before_relaxation": {"source": "a guess, made by putting other elements into another crystal's structure, and relaxing or resizing it with learned potentials", "space_group": "P-1", "cell": {"a": 6.205, "b": 7.199, "c": 8.76, "alpha": 108.19, "beta": 110.36, "gamma": 90.34}, "sites": [["Mn", "1a", 0, 0, 0], ["Ti", "1e", 0.5, 0.5, 0], ["Ti", "2i", 0.0927, 0.7001, 0.2074], ["Ti", "2i", 0.3121, 0.1007, 0.6003], ["Se", "2i", 0.0161, 0.9493, 0.6936], ["Se", "2i", 0.1907, 0.4451, 0.7011], ["Se", "2i", 0.2163, 0.3562, 0.1013], ["Se", "2i", 0.3858, 0.8461, 0.1006], ["Se", "2i", 0.4133, 0.7521, 0.4991]]}}, "notes_on_the_results": {"notes": ["Through its 6 Se, Mn shares faces with 2 Ti, and corners with 12 Ti. Through its 6 Se, Ti1 shares edges with 6 Ti, and corners with 4 Mn. Through its 6 Se, Ti2 shares a face with 1 Mn, edges with 6 Ti, and a corner with 1 Mn. Through its 6 Se, Ti3 shares edges with 6 Ti, and corners with 3 Mn.", "The formation energy is relative to antiferromagnetic δ-Mn (lower in r²SCAN than its usual form), ω-Ti (lower in r²SCAN than its usual form) and trigonal Se.", "The relaxed crystal is itself among the listed phases, one built by analogy with a form of CoTi₅Se₁₀."]}, "run_times": {"relaxation_and_ground_state": ["The learned potential PET-OMat, first guess at the structure, which DFT may not use (16 atoms): 11 s on 4 vCPUs (AMD EPYC).", "r²SCAN single point, 14 runs (spin-polarised): from 15 s (16 atoms, 36 k-points) to 4.4 min (16 atoms, 640 k-points) on 16 vCPUs, summing to 19 min.", "r²SCAN relaxation, 2 runs (spin-polarised): 54 s (32 atoms, 60 k-points, 5 steps) and 55 s (16 atoms, 120 k-points, 6 steps) on 16 vCPUs (AMD EPYC).", "r²SCAN single point with band energies (32 atoms, 320 k-points, bands at 211 k-points, spin-polarised): 6.2 min on 16 vCPUs (Intel Xeon).", "Together these used 7.3 vCPU-hours."]}}